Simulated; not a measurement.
{"formula": "SrCa3Mg4Si8O24", "space_group": "P2", "property": "band gap", "method": {"name": "HSE06, without phonons or spin–orbit coupling, but for the values that name the coupling", "program": "dft"}, "notes": ["Whether the gap is direct is left open, since the calculated cell is nearly 2 copies of a smaller one, whose bands it folds together."], "structure": {"cell": {"a": 5.265, "b": 8.983, "c": 9.769, "beta": 105.57}, "sites": [["Sr", "1a", 0, -0.0009, 0], ["Ca", "1b", 0, 0.8931, 0.5], ["Ca", "1c", 0.5, 0.394, 0], ["Ca", "1d", 0.5, 0.4945, 0.5], ["Mg", "1a", 0, 0.6006, 0], ["Mg", "1b", 0, 0.2866, 0.5], ["Mg", "1c", 0.5, 0.7825, 0], ["Mg", "1d", 0.5, 0.1018, 0.5], ["Si", "2e", 0.1897, 0.2897, 0.2155], ["Si", "2e", 0.1937, 0.6002, 0.7127], ["Si", "2e", 0.3074, 0.7846, 0.2869], ["Si", "2e", 0.3125, 0.1022, 0.7829], ["O", "2e", 0.1046, 0.6758, 0.3514], ["O", "2e", 0.11, 0.2138, 0.8456], ["O", "2e", 0.2038, 0.4436, 0.1379], ["O", "2e", 0.208, 0.4444, 0.6378], ["O", "2e", 0.2248, 0.1072, 0.6128], ["O", "2e", 0.2258, 0.7731, 0.117], ["O", "2e", 0.2771, 0.6059, 0.8831], ["O", "2e", 0.2761, 0.2829, 0.3856], ["O", "2e", 0.2911, 0.942, 0.3597], ["O", "2e", 0.309, 0.945, 0.8569], ["O", "2e", 0.3942, 0.7102, 0.6477], ["O", "2e", 0.3925, 0.1804, 0.1523]], "relaxed_in": "r²SCAN", "starting_structure": "a calculated one from the Materials Project"}, "values": {"band_gap_eV": 6.96, "gap_type": null, "least_direct_gap_eV": null, "band_gap_with_spin_orbit_eV": 6.96}, "ground_state": {"method": "r²SCAN", "program": "dft", "energy_above_hull_meV_per_atom": 2, "band_gap_eV": 5.91, "magnetic_order": "none"}, "notes_on_the_results": {"notes": ["Spin–orbit coupling doesn't change the gap in r²SCAN on this structure, and so is taken not to change HSE06's."], "on_the_method": {"known_error": "In our tests on 19 crystals other than halides to which it gave over 6 eV, HSE06 missed the measured gap, mostly an edge of absorption, by 0.65 eV on average, and was usually too narrow."}}, "run_times": {"this_property": ["HSE06 single point with band energies (40 atoms, 16 k-points, bands at 4 k-points): 29 s on 16 vCPUs (AMD EPYC 9R45).", "r²SCAN+SOC single point with band energies (40 atoms, 24 k-points, with a search for the band edges over many further k-points): 3.7 min on 16 vCPUs (AMD EPYC).", "Together these used 67 vCPU-minutes.", "Of these, the runs added for a study of the band edges with spin–orbit coupling (methods run: r²SCAN+SOC) used 59 vCPU-minutes.", "A calculation may also rest on runs that weren't added for it."]}}